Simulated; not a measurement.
{"formula": "Gd2Sc2Tl2O", "space_group": "I4/mmm", "property": "relaxed structure and formation energy", "method": {"name": "r²SCAN", "program": "our DFT code", "known_error": "On alloys and other crystals with few anions or none in our tests, it missed measured formation enthalpies by 0.05 eV per atom and volumes by 1.5% on average. Its competing phases and elements may have used any of our builds. Put on one zero, their energies agreed within 0.13 meV per atom in nine of ten, but about one magnetic run in fifty ended in another state."}, "notes": ["A learned potential took the relaxation's first steps, and DFT finished it. No distortion of lower symmetry was looked for, except any that an order of spins or orbitals brings, so the crystal may be unstable against one.", "The values with spin–orbit coupling rest on a further run, with no atom moved and the spins started along c. All the others leave it out. In our tests on six compounds, our DFT code and VASP differed by 0.01 eV per atom on average in the coupling's effect on the formation energy.", "The hull is built from a list of measured and predicted phases of these elements, in the same method. Most of those were relaxed by a learned potential and then loosely by DFT, which in a few left the potential's cell as it was.", "In our tests the cohesive energies of 22 transition metals missed by 0.4 eV per atom on average, and a compound carries its elements' errors in proportion.", "Without spin–orbit coupling, which lowers free atoms of Tl, Pb, Bi and Po, the cohesive energy is too high.", "The states at the Fermi level are averaged over about 0.1 eV.", "Our list of phases has no other structure of this formula, so none was compared.", "r²SCAN can choose the wrong magnetic order in a metal."], "structure": {"cell": {"a": 4.44, "c": 16.108}, "sites": [["Gd", "4e", 0, 0, 0.1665], ["Sc", "4c", 0, 0.5, 0], ["Tl", "4e", 0, 0, 0.3678], ["O", "2a", 0, 0, 0]], "relaxed_in": "r²SCAN", "before_relaxation": {"source": "a guess, made by putting other elements into another crystal's structure, and relaxing or resizing it with learned potentials", "space_group": "I4/mmm", "cell": {"a": 4.438, "c": 16.071}, "sites": [["Gd", "4e", 0, 0, 0.1682], ["Sc", "4c", 0, 0.5, 0], ["Tl", "4e", 0, 0, 0.3678], ["O", "2a", 0, 0, 0]]}}, "values": {"formation_energy_eV_per_atom": -1.281, "energy_above_hull_meV_per_atom": 0, "cohesive_energy_eV_per_atom": 4.58, "band_gap_eV": 0.0, "states_at_fermi_level_per_eV_per_atom": 0.22, "unenhanced_sommerfeld_coefficient_mJ_per_K2_per_mol_of_atoms": 0.52, "density_g_per_cm3": 8.67, "volume_Å3_per_atom": 22.68, "magnetic_order": "antiferromagnetic", "kind_of_order_is_decided_in_this_method": true, "net_moment_μB_per_formula_unit": 0.0, "formation_energy_with_spin_orbit_eV_per_atom": -1.327, "band_gap_with_spin_orbit_eV": 0.0, "states_at_fermi_level_with_spin_orbit_per_eV_per_atom": 0.21, "dimensions_of_bonding": 3, "is_polar": false, "nearest_neighbours_Å": {"Sc–O": 2.22, "Gd–O": 2.68, "Sc–Tl": 3.08}, "neighbours": {"Gd": "1 O at 2.68 Å, 5 Tl (4 at 3.19 and 1 at 3.24 Å) and 4 Sc at 3.48 Å", "Sc": "2 O at 2.22 Å (180° apart), 4 Tl at 3.08 Å, 4 Sc at 3.14 Å and 4 Gd at 3.48 Å", "Tl": "4 Sc at 3.08 Å and 5 Gd (4 at 3.19 and 1 at 3.24 Å)", "O": "4 Sc at 2.22 Å and 2 Gd at 2.68 Å [OSc₄Gd₂ octahedron]"}, "lowest_mixture_of_other_formulas": [{"formula": "Sc3TlO", "space_group": "Pm-3m", "share_of_atoms": 0.408, "formation_energy_eV_per_atom": -1.534, "structure_is_from": "OQMD"}, {"formula": "Gd3Tl2", "space_group": "I4/mcm", "share_of_atoms": 0.408, "formation_energy_eV_per_atom": -0.432, "structure_is_by_analogy": true}, {"formula": "Sc2O3", "space_group": "Ia-3", "share_of_atoms": 0.102, "formation_energy_eV_per_atom": -3.857, "structure_is_from": "the Materials Project"}, {"formula": "GdTl", "space_group": "P4/mmm", "share_of_atoms": 0.082, "formation_energy_eV_per_atom": -0.479, "structure_is_from": "the Materials Project"}], "energy_above_that_mixture_meV_per_atom": -47}, "notes_on_the_results": {"notes": ["The formation energy is relative to ferromagnetic hcp Gd, hcp Sc (ferromagnetic in r²SCAN, unlike the real metal; the moments lower that metal by about 40 meV per Sc atom), hcp Tl and O₂ molecules.", "The relaxed crystal is itself among the listed phases, one built by analogy with a form of Y₂Sc₂Tl₂O.", "It has no gap, as the valence and conduction bands overlap, by at least 0.32 eV.", "With spin–orbit coupling it has no gap, as the valence and conduction bands overlap by at least 0.22 eV. Without it there is none, as they overlap by at least 0.32 eV. The two overlaps come from different k-points, so a change in them needn't all be the coupling's."]}, "run_times": {"relaxation_and_ground_state": ["The learned potential PET-OMat, first guess at the structure, which DFT may not use (7 atoms): 11 s on 4 vCPUs (AMD EPYC).", "Our DFT code, r²SCAN single point, 9 runs (spin-polarised): from 16 s (7 atoms, 75 k-points) to 42 s (14 atoms, 128 k-points, light settings) on 4 vCPUs (Intel Xeon), summing to 4.1 min.", "Our DFT code, r²SCAN single point, 8 runs (spin-polarised): from 7 s (14 atoms, 128 k-points, light settings) to 67 s (28 atoms, 144 k-points) on 16 vCPUs, summing to 4.5 min.", "Our DFT code, r²SCAN relaxation, 3 runs (spin-polarised): from 13 s (7 atoms, 243 k-points, 4 steps) to 39 s (14 atoms, 144 k-points, 5 steps) on 16 vCPUs, summing to 91 s.", "Our DFT code, r²SCAN single point with band energies, 3 runs (28 atoms, 144 k-points, spin-polarised): from 68 s (bands at 77 k-points) to 2.1 min (bands at 15 k-points) on 16 vCPUs, summing to 5.0 min.", "Our DFT code, r²SCAN single point with density of states (28 atoms, 45 k-points, 360-point k-mesh for the density of states, spin-polarised): 61 s on 16 vCPUs (Intel Xeon).", "Our DFT code, r²SCAN+SOC single point with density of states (28 atoms, 45 k-points, 360-point k-mesh for the density of states): 3.7 min on 16 vCPUs (Intel Xeon).", "Our DFT code, r²SCAN+SOC single point with band energies (28 atoms, 45 k-points, bands at 10 k-points): 3.5 min on 16 vCPUs (Intel Xeon).", "Together these used 5.4 vCPU-hours."]}}